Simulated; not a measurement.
{"formula": "RaYb2F8", "space_group": "C2/m", "property": "refractive index and optical absorption", "method": {"name": "r²SCAN by independent particles, moved to HSE06's gap, without excitons, local fields, phonons or spin–orbit coupling", "program": "dft", "known_error": "We have no test on compounds of ytterbium, and in our tests on 54 other crystals with direct gaps over 1.2 eV, it missed the refractive index measured below the gap by 3% on average."}, "notes": ["Spin–orbit coupling, which is left out, splits a partly filled f shell, and may change the gap and this spectrum markedly.", "The onsets share the error of HSE06's gap. We have no test on such magnets, and in our tests on 44 magnetic insulators of 3d metals HSE06 missed the measured gap by 0.7 eV on average.", "The remaining notes are on the crystal's structure and ground state.", "Nearly all the compounds of Ra from which the hull is built are copies of like elements' compounds, so a missing competing phase is likelier than usual.", "r²SCAN binds trivalent Yb too weakly, by about 0.6 eV for each Yb atom beyond its usual error, and divalent YbCl₂ by 0.4, in our tests against measurement. It also puts Yb's filled 4f levels too high, which narrows the gap of a compound of divalent Yb or closes it.", "Beside the open 4f shell of trivalent Ce, Eu or Yb, the gap in r²SCAN usually opens at the 4f levels, and was 4 to 8 times too narrow in our tests on five oxides.", "With spin–orbit coupling a gap in r²SCAN is usually too narrow, so it needn't be nearer the real one than the gap without.", "r²SCAN can choose the wrong magnetic order, or give one to a crystal that really has none."], "caution": "Some of these results are doubtful; see the notes after them.", "structure": {"cell": {"a": 6.926, "b": 10.541, "c": 4.273, "beta": 98.36}, "sites": [["Ra", "2a", 0, 0, 0], ["Yb", "4h", 0, 0.3254, 0.5], ["F", "4g", 0, 0.2678, 0], ["F", "4i", 0.3981, 0, 0.2339], ["F", "8j", 0.1873, 0.1433, 0.5594]], "relaxed_in": "r²SCAN", "starting_structure": "a guess, made by putting other elements into another crystal's structure, with its cell estimated from like compounds, by learned potentials and a fit to DFT's volumes"}, "values": {"refractive_index_at_long_wavelengths": 1.5, "electronic_permittivity": 2.26, "refractive_index_at_589_nm": 1.51, "refractive_index_at_589_nm_by_polarisation": {"at 40° from c": 1.5, "at 31° from a": 1.51, "along b": 1.51}, "birefringence_at_long_wavelengths": 0.013, "birefringence_at_589_nm": 0.013, "abbe_number": 150, "onset_of_direct_absorption_at_1_per_μm_eV": 6.44, "onset_above_band_gap_eV": 0.05, "onset_of_direct_absorption_at_10_per_μm_eV": 7.95, "direct_absorption_at_589_nm_per_μm": 0, "efficiency_of_an_ideal_solar_cell_0.5_μm_thick_by_direct_absorption_percent": 0.0}, "ground_state": {"method": "r²SCAN", "program": "dft", "energy_above_hull_meV_per_atom": 0, "magnetic_order": "ferromagnetic", "kind_of_order_is_decided_in_this_method": false}, "notes_on_the_results": {"notes": ["The shift to HSE06's gap, of 5.21 eV, is probably set by d or f levels. It would then be false for the other transitions, and this spectrum far from the real one.", "Every transition is moved up by 5.21 eV, which makes the least direct gap 6.42 eV, as in HSE06. The band gap in HSE06 is 6.39 eV, and without phonons nothing is absorbed between the two.", "The transition across r²SCAN's least direct gap, at Γ, is forbidden or nearly so: its Kane energy 2|p|²/m is under 0.01 eV. No transition at that point up to 3.0 eV higher has a mean Kane energy of 1 eV.", "The polarisations' onsets lie close together: their spread, from where one reaches 1 per μm to where all do, is 0.02 eV.", "Up to 13 eV, the mean ε₂, smoothed by 0.1 eV, has a peak of 0.28 at 8.3 eV.", "The shift exceeds the gap that it corrects, so the strength of the absorption near the edge is uncertain. Where that absorption is strong, the index is uncertain too, even at long wavelengths. In a magnet one shift for all transitions is crude, and those within an ion's own shell, which colour many such crystals, are missing. r²SCAN misplaces the f levels of Yb, so the transitions from or to them are unreliable.", "The remaining notes are on the crystal's structure and ground state.", "The magnetic order is undecided, since the lowest states are too close to rank with confidence."]}, "run_times": {"this_property": ["HSE06 single point with band energies (11 atoms, 54 k-points, bands at 5 k-points, spin-polarised): 6.1 min on 16 vCPUs (Intel Xeon).", "r²SCAN single point with independent-particle optics, 2 runs (11 atoms, 288 k-points, spin-polarised): 83 s (1 k-point for the optics, 30 empty bands) and 7.3 min (49 empty bands, k·p interpolation between the k-points) on 16 vCPUs (Intel Xeon).", "Together these used 4.0 vCPU-hours."]}}